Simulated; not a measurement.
{"formula": "Ca2GaSbO6", "space_group": "P2_1/c", "property": "spin–orbit splittings at the band edges", "method": {"name": "r²SCAN with spin–orbit coupling", "program": "dft", "known_error": "In our tests on 11 semiconductors with no atom heavier than tellurium, r²SCAN's split-off energies were typically 5% under the measured ones (in Carrier and Wei, arXiv:cond-mat/0403409), while its gaps are usually too narrow, and its spin splittings have had only one test against measurement (Sakano et al., arXiv:1205.3005)."}, "notes": ["The bands, and so the gap, were made self-consistent with spin–orbit coupling, with no atom moved.", "The crystal has an inversion, which with time reversal keeps every level twofold, so no band's spins are split.", "Coordinates of k are in the reciprocal axes of the conventional cell.", "The remaining notes are on the crystal's structure and ground state.", "The gap in r²SCAN is typically 20 to 30% too narrow, by our tests."], "structure": {"cell": {"a": 5.403, "b": 5.51, "c": 9.382, "beta": 124.98}, "sites": [["Ca", "4e", 0.2378, 0.0476, 0.7492], ["Ga", "2a", 0, 0, 0], ["Sb", "2d", 0.5, 0, 0.5], ["O", "4e", 0.1601, 0.2058, 0.4551], ["O", "4e", 0.2505, 0.7072, 0.454], ["O", "4e", 0.3372, 0.0256, 0.25]], "relaxed_in": "r²SCAN", "starting_structure": "a calculated one from the Alexandria database"}, "values": {"r²SCAN_gap_without_the_coupling_eV": 3.28, "r²SCAN_gap_with_the_coupling_eV": 3.29, "valence_top_at": "zone-boundary point k = (0.5, 0.5, −0.5)", "conduction_bottom_at": "Γ", "valence_spin_splitting_meV": 0, "valence_spin_splitting_coefficient_α_eV_Å": 0, "conduction_spin_splitting_meV": 0, "conduction_spin_splitting_coefficient_α_eV_Å": 0}, "ground_state": {"method": "r²SCAN", "program": "dft", "energy_above_hull_meV_per_atom": 0, "magnetic_order": "none"}, "notes_on_the_results": {"notes": ["Without the coupling, neither edge is a threefold level that lies clear of the other bands, so no split-off energy is given."]}, "run_times": {"this_property": ["r²SCAN+SOC single point with band energies (20 atoms, 36 k-points, with a search for the band edges over many further k-points): 16 s on 16 vCPUs (AMD EPYC)."]}}